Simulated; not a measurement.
{"formula": "Cs2K2HgBi2", "space_group": "R-3m", "property": "spin–orbit splittings at the band edges", "method": {"name": "r²SCAN with spin–orbit coupling", "program": "dft", "known_error": "In our tests on 11 semiconductors with no atom heavier than tellurium, r²SCAN's split-off energies were typically 5% under the measured ones (in Carrier and Wei, arXiv:cond-mat/0403409), while its gaps are usually too narrow, and its spin splittings have had only one test against measurement (Sakano et al., arXiv:1205.3005)."}, "notes": ["The bands, and so the gap, were made self-consistent with spin–orbit coupling, with no atom moved.", "The crystal has an inversion, which with time reversal keeps every level twofold, so no band's spins are split.", "Coordinates of k are in the reciprocal axes of the conventional cell.", "The remaining notes are on the crystal's structure and ground state.", "The ground state's two gaps alone don't show whether spin–orbit coupling has inverted the bands.", "Without spin–orbit coupling, the gap in r²SCAN+rVV10 of a compound of Pb, Bi or Po can be far wider than the real one, as it is in PbTe and Bi₂Te₃.", "With spin–orbit coupling a gap in r²SCAN+rVV10 is usually too narrow, unless the bands are inverted, so it needn't be nearer the real one than the gap without."], "caution": "Some of these results are doubtful; see the notes after them.", "structure": {"cell": {"a": 6.349, "c": 29.935}, "sites": [["Cs", "6c", 0, 0, 0.3761], ["K", "6c", 0, 0, 0.2087], ["Hg", "3a", 0, 0, 0], ["Bi", "6c", 0, 0, 0.0919]], "relaxed_in": "r²SCAN+rVV10", "starting_structure": "a calculated one from the Open Quantum Materials Database"}, "values": {"r²SCAN_gap_without_the_coupling_eV": 0.82, "r²SCAN_gap_with_the_coupling_eV": 0.58, "valence_top_at": "zone-boundary point k = (0, 0, 1.5)", "conduction_bottom_at": "Γ", "valence_spin_splitting_meV": 0, "valence_spin_splitting_coefficient_α_eV_Å": 0, "conduction_spin_splitting_meV": 0, "conduction_spin_splitting_coefficient_α_eV_Å": 0}, "ground_state": {"method": "r²SCAN+rVV10", "program": "dft", "energy_above_hull_meV_per_atom": 12, "magnetic_order": "none"}, "notes_on_the_results": {"notes": ["In so narrow a gap the coupling may have inverted the bands, which this calculation doesn't check.", "Without the coupling, the valence edge at the zone-boundary point k = (0, 0.5, 1) has three levels within 656 meV. With it, the second pair of levels there lies 350 meV lower than the first, and the third 937 meV lower. The closest fit to one threefold level has a split-off energy of 624 meV. That doesn't count as a value, since levels so far apart may be unrelated, and fit by chance.", "Without the coupling, the conduction edge isn't a threefold level that lies clear of the other bands, so it gets no split-off energy."]}, "run_times": {"this_property": ["r²SCAN single point, 2 runs (7 atoms): 7 s (32 k-points) and 9 s (108 k-points) on 4 vCPUs (Intel Xeon).", "r²SCAN single point with band energies, 2 runs (7 atoms, 108 k-points): 11 s (bands at 9 k-points) and 19 s (bands at 48 k-points) on 4 vCPUs (Intel Xeon).", "r²SCAN+SOC single point with band energies (7 atoms, 49 k-points, with a search for the band edges over many further k-points): 11 s on 16 vCPUs (Intel Xeon).", "Together these used 6.0 vCPU-minutes."]}}